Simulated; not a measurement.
{"formula": "VOCl", "space_group": "Pmmn", "property": "relaxed structure and ground state", "method": {"name": "RPBE", "program": "dft", "in_general": "The crystal is relaxed with density functional theory in a plane-wave PAW code, using RPBE, a GGA functional, with spin. DFT starts from a learned potential's guess (PET-MAD or PET-OMat) where that lies near the starting structure, and from the starting structure too where the guess goes far. A few collinear magnetic orders are tried wherever a moment survives, and the relaxation keeps the starting symmetry unless such an order lowers it. All this is at 0 K, for perfectly ordered crystals, without zero-point energy, spin–orbit coupling, a Hubbard U or long-range dispersion forces.", "caveats": ["The ground state's runs didn't search the filling of the open d or f shell, so a state of lower energy, perhaps with a gap, may have been missed."]}, "caution": "Some of these results are doubtful; see the notes after them.", "values": {"volume_Å3_per_atom": 20.31, "density_g_per_cm3": 2.79, "formation_energy_eV_per_atom": -1.718, "band_gap_eV": 0.0, "magnetic_order": "ferromagnetic", "net_spin_moment_μB_per_formula_unit": 2.0, "largest_atomic_spin_moment_μB": 1.54}, "structure": {"origin_choice": 2, "cell": {"a": 3.391, "b": 3.796, "c": 9.465}, "sites": [["V", "2a", 0.25, 0.25, 0.0975], ["O", "2b", 0.25, 0.75, 0.0405], ["Cl", "2b", 0.25, 0.75, 0.7241]], "relaxed_in": "RPBE", "starting_structure": "a measured one from the Crystallography Open Database", "before_relaxation": {"space_group": "Pmmn", "origin_choice": 2, "cell": {"a": 3.3, "b": 3.78, "c": 7.91}, "sites": [["V", "2a", 0.25, 0.25, 0.1148], ["O", "2b", 0.25, 0.75, 0.0458], ["Cl", "2b", 0.25, 0.75, 0.6721]]}}, "measured": ["Measured at an unlisted temperature: a = 3.300 Å, b = 3.780 Å and c = 7.910 Å (Haase and Brauer, Acta Crystallographica B 31, 2521, 1975; COD 2106692). The relaxed volume is 23.5% larger. In the measured cell, the relaxed fractional coordinates put every atom within 0.42 Å of its measured place."], "notes_on_the_results": {"notes": ["Relaxed VOCl: space group Pmmn, 6 atoms in the primitive cell, 20.31 Å³ per atom, 2.79 g/cm³", "Neighbours: V has 4 O (2 at 1.97 and 2 at 2.14 Å) and 2 Cl at 2.39 Å [VO₄Cl₂ octahedron, angles 80 to 105°]. O has 4 V (2 at 1.97 and 2 at 2.14 Å). Cl has 2 V at 2.39 Å (90° apart). The shortest V–V distance is 3.14 Å.", "The strongest bonds, judged by their lengths, form layers, and the shortest contact between those is Cl–Cl at 4.95 Å.", "DFT ends in this structure both from the starting structure and from a learned potential's guess.", "Formation energy: −1.718 eV per atom, from bcc V (space group Im-3m), O₂ molecules and Cl₂ molecules.", "Magnetism: undecided, since the lowest states are too close to rank with confidence. One has opposed spins and no net moment, and the results here are for another, which is ferromagnetic, with a net moment of 2.00 μB per formula unit (μ₀M = 0.383 T). The pairs that O bridges at over 140° are V–O–V at 3.80 Å (148°). The moments within atomic spheres, whose radii are about 0.4 of each atom's shortest bond and so grow with it, are V 1.54, O −0.04 μB.", "This is the lowest state found from 15 collinear starts. On the structure relaxed from parallel spins, rougher runs with fewer k-points give the states these energies in meV per V, by the share of V–V pairs that are opposed: parallel, 0; none at 3.15 Å, none at 3.79 Å and all at 8.03 Å, 0.0; 1/4 at 3.15 Å, none at 3.79 Å and 3/4 at 8.03 Å, +9.7; all at 3.15 Å, none at 3.79 Å and all at 8.03 Å, +16.1; half at 3.15 Å, all at 3.79 Å and half at 8.03 Å, +35. With each relaxed and with the full k-points, the best other state lies within 0.1 meV per V of it. The list leaves out further states, from +16.6 up.", "Band gap (RPBE): none, so it is a metal. The density of states at the Fermi level, averaged over about 0.1 eV, is 0.82 per eV per atom. Its spin polarisation is 100%, in favour of the majority spin. It is a half-metal: the minority spin has a gap of 3.99 eV, with the Fermi level 2.83 eV above the gap's lower edge."], "on_the_method": {"caveats": ["Its layers, chains or molecules are all but unbound in this functional, so its volume probably depends on where the relaxation stopped."]}}, "run_times": {"this_calculation": ["RPBE single point, 21 runs: from 3 s (6 atoms, 168 k-points, light settings) to 23 s (12 atoms, 96 k-points, spin-polarised, light settings) on 4 vCPUs, summing to 2.5 min.", "RPBE single point, 2 runs (24 atoms, spin-polarised, light settings): 8 s (48 k-points) and 14 s (54 k-points) on 16 vCPUs (Intel Xeon).", "RPBE relaxation, 6 runs (spin-polarised): from 11 s (6 atoms, 336 k-points, 8 steps) to 47 s (24 atoms, 192 k-points, 8 steps) on 16 vCPUs, summing to 2.7 min.", "RPBE relaxation, 2 runs (6 atoms, spin-polarised): 6 s (120 k-points, 2 steps) and 12 s (144 k-points, 9 steps) on 4 vCPUs (AMD EPYC).", "RPBE single point with band energies (6 atoms, 768 k-points, bands at 314 k-points, spin-polarised): 9 s on 16 vCPUs (AMD EPYC).", "RPBE single point with band energies (6 atoms, 768 k-points, bands at 26 k-points, spin-polarised): 23 s on 4 vCPUs (Intel Xeon).", "Together these used 64 vCPU-minutes."]}}